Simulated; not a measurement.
{"formula": "Au2InSn3", "space_group": "Ibam", "property": "optical response and colour of a metal", "method": {"name": "r²SCAN", "program": "dft", "known_error": "In our tests on 21 metals, its reflectance near 633 nm missed the measured one by 4 percentage points in the median, but by 19 to 28 in copper, TiN and AuAl₂, and in an earlier test by 38 in VN."}, "notes": ["The spectrum is that of independent particles, without local fields or spin–orbit coupling. The free electrons' damping isn't calculated, but taken as 0.1 eV. The transitions between bands are smeared by 0.1 eV, and their lifetimes, which would smooth peaks and dips, are left out.", "A reflectance is a flat surface's at normal incidence, and the colour is that of its mirror reflection in daylight. They and ε are means over polarisations. The film is free-standing and has that mean ε, and the sunlight is AM1.5G. The sphere is far smaller than the wavelength, and a value for a range is a mean over photon energy.", "r²SCAN puts the filled d bands of Au too high, so any transitions from them begin too low, in a true metal by some tenths of an eV.", "The lowest plasmon is taken as the first energy at which ε₁ rises through zero with an ε₂ under 2, or under 5 if that zero is sharp. The strongest peak of energy loss can lie far higher. Over 8 eV ε₁ often grazes zero, so the plasmon can be many eV wide, and another zero could have counted. Its energy hasn't been tested against measurement.", "The remaining notes are on the crystal's structure and ground state.", "r²SCAN puts grey tin, the reference for Sn, about 0.1 eV per atom too far below white tin, the metal (against the real difference in Mehl et al., arXiv:2010.07168). So a metal's formation energy can be about 0.1 eV too high for each Sn atom, as our fit to measured intermetallics also finds, with a wide scatter. That changes its energy above the hull only where elemental Sn is a competing phase."], "structure": {"cell": {"a": 6.785, "b": 13.239, "c": 6.929}, "sites": [["Au", "8j", 0.2059, 0.3642, 0], ["In", "4c", 0, 0, 0], ["Sn", "4b", 0.5, 0, 0.25], ["Sn", "8g", 0, 0.2324, 0.25]], "relaxed_in": "r²SCAN", "starting_structure": "a calculated one from the Alexandria database"}, "values": {"unscreened_plasma_energy_of_free_electrons_eV": 5.56, "least_unscreened_plasma_energy_over_polarisations_eV": 5.3, "polarisation_of_plasmon_and_onset": "none, as they are those of the mean ε", "lowest_plasmon_eV": 11.93, "interband_onset_eV": null, "reflectance_percent": {"450 nm": 68, "550 nm": 69, "633 nm": 72, "650 nm": 74}, "permittivity_at_633_nm": {"ε1": -16, "ε2": 18}, "interband_ε2": {"0.5 eV": 104, "0.75 eV": 78, "1 eV": 62, "1.25 eV": 49, "1.5 eV": 30, "2 eV": 18, "3 eV": 12, "5 eV": 3.0}, "plasmonic_quality_−ε1/ε2_at_633_nm": 0.88, "colour_CIELAB": {"L*": 86, "a*": 2, "b*": 1, "C*": 2}, "sunlight_absorbed_by_an_opaque_piece_percent": 25, "daylight_through_a_10_nm_film_percent": 21, "width_of_hyperbolic_range_eV": 0.0, "absorption_of_a_small_sphere_in_water_um2_per_um3": {"400 to 700 nm": 13, "700 to 1350 nm": 2.4}, "mean_interband_ε2_from_800_to_2500_nm": 62}, "ground_state": {"method": "r²SCAN", "program": "dft", "energy_above_hull_meV_per_atom": 107, "magnetic_order": "none"}, "notes_on_the_results": {"notes": ["The free electrons' plasma energy is 5.56 eV (5.6 along a, 5.7 along b and 5.3 along c). With the transitions between bands, the lowest plasmon lies at 11.93 eV, where the mean ε₁ rises through zero and ε₂, with the free electrons' part, is 0.72.", "The mean ε₂ of the transitions between bands is already over 1 at 0.3 eV, the lowest energy that is looked at, so no onset is given. A clear window, in which it stays under 1 just above the plasmon, is looked for only where the plasmon lies under 5 eV.", "At 633 nm, depending on the polarisation, it reflects 74% along a, 71% along b and 73% along c, a contrast of 3 points.", "The absorption of a small sphere of it in water has no strong, clear peak between 0.5 and 5 eV, but rises to 172 μm² per μm³ by 5 eV. The sphere's plasmon needs ε₁ near −3.5 and a small ε₂."]}, "run_times": {"this_property": ["r²SCAN single point with independent-particle optics (12 atoms, 200 k-points, 100-point k-mesh for the optics, 182 bands, k·p interpolation between the k-points): 3.2 min on 4 vCPUs (Intel Xeon)."]}}